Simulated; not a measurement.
{"formula": "Mg5In2Al", "space_group": "I4/mmm", "property": "orbital make-up of the electronic states", "method": {"name": "r²SCAN, with Löwdin's projections of the states", "program": "our DFT code", "known_error": "In our tests on 61 crystals, our DFT code and VASP agreed within 0.05 eV on a centre and 1 point on a share nine times in ten, but another choice of orbitals often changes a share by 10 to 60% of itself, and typically moves a centre by 0.1 eV, or by 0.3 for an early metal's d and 0.7 for a metal's p."}, "notes": ["Our DFT code projects the states on free atoms' orbitals, made orthogonal by Löwdin's method, and our own script averages over energy, so counts and shares are approximate.", "A shell's centre is the mean energy of the middle 80% of its filled states, over all its element's atoms, and its marks are the means around their 10% and 90% points. Its count includes its share of the bonds, so a formally empty shell has one too.", "Energies are from the Fermi level, and states are counted down to −17 eV. A shell may have gaps between its marks, so its centre is a mean and needn't be a level. Weight in a distant band can pull a mark far out, and the centre too.", "Densities of states are of both spins, and are converged to about 5%, except beside narrow peaks and in dips. Those at the Fermi level are averaged over about 0.1 eV, so beside a steep edge they take in its tail.", "These states are calculated without spin–orbit coupling, which would split In 5p."], "caution": "Some of these results are doubtful; see the notes after them.", "values": {"filled_shells": {"In 5s": {"electrons_per_atom": 1.4, "centre_eV": -5.49, "lower_mark_eV": -8.6, "upper_mark_eV": -1.5}, "In 5p": {"electrons_per_atom": 2.8, "centre_eV": -3.1, "lower_mark_eV": -6.9, "upper_mark_eV": -0.7}, "Al 3p": {"electrons_per_atom": 3.5, "centre_eV": -2.45, "lower_mark_eV": -5.0, "upper_mark_eV": -0.5}}, "states_at_the_fermi_level_per_eV_per_atom": 0.39, "mean_states_per_eV_per_atom_in_ranges_from_the_fermi_level": {"−1.5 to 0 eV": 0.37, "−0.3 to 0 eV": 0.37, "0 to 0.3 eV": 0.38, "0 to 1.5 eV": 0.39}, "shares_at_the_fermi_level_percent": {"In 5p": 26, "Al 3p": 17, "In 5s": 6, "the rest": 50}, "states_at_the_fermi_level_per_eV_per_atom_of_its_element": {"In 5s": 0.096, "In 5p": 0.41, "Al 3p": 0.54}}, "structure": {"cell": {"a": 4.471, "c": 17.389}, "sites": [["Mg", "2a", 0, 0, 0], ["Mg", "8g", 0, 0.5, 0.1209], ["In", "4e", 0, 0, 0.2483], ["Al", "2b", 0, 0, 0.5]], "relaxed_in": "r²SCAN", "starting_structure": "a calculated one from the Alexandria database"}, "ground_state": {"method": "r²SCAN", "program": "our DFT code", "energy_above_hull_meV_per_atom": 47, "magnetic_order": "none"}, "notes_on_the_results": {"notes": ["Within 1.5 eV of the Fermi level the density of states, per eV and atom and averaged over about 0.1 eV, is highest (0.44) at the upper end of that range. Within 1.5 eV of the Fermi level it is lowest (0.34) at −0.40 eV.", "The rest of the states lies in shells that aren't named, such as most elements' outer s, or in no orbital, as between the atoms. At the Fermi level it is so large that the named shells are a poor description. Most metals' empty p shells aren't projected on, so their neighbours' counts and shares take in part of that weight."]}, "run_times": {"this_property": ["Our DFT code, r²SCAN single point with density of states (8 atoms, 8×8×8 k-mesh, 15×15×15 k-mesh for the density of states): 14 s on 16 vCPUs (AMD EPYC)."]}}